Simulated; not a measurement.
{"formula": "Rb2WF8", "space_group": "Imm2", "property": "refractive index and optical absorption", "method": {"name": "r²SCAN by independent particles, moved to HSE06's gap, without excitons, local fields, phonons or spin–orbit coupling", "program": "dft", "known_error": "In our tests on 54 crystals with direct gaps over 1.2 eV, it missed the refractive index measured below the gap by 3% on average, while Abbe numbers were about a quarter too high, and absorption near the edge was often only half the measured."}, "notes": ["If p, d or f levels of W form a band edge, spin–orbit coupling mixes them, which can brighten a weak or forbidden transition, though not one that parity forbids, and can shrink the spread between polarisations.", "The onsets share the error of HSE06's gap. We have no test on such crystals, and in our tests on other compounds of early transition metals HSE06 was usually wider than the measured gap, mostly an edge of absorption, by 0.4 to 1.0 eV.", "The remaining notes are on the crystal's structure and ground state.", "The gap of a halide in r²SCAN is typically 25 to 35% too narrow, by our tests."], "caution": "The crystal's structure or ground state is in some doubt; see the notes after the results.", "values": {"refractive_index_at_long_wavelengths": 1.53, "electronic_permittivity": 2.34, "refractive_index_at_589_nm": 1.54, "refractive_index_at_589_nm_by_polarisation": {"along a": 1.55, "along b": 1.56, "along c": 1.52}, "birefringence_at_long_wavelengths": 0.034, "birefringence_at_589_nm": 0.035, "abbe_number": 59, "onset_of_direct_absorption_at_1_per_μm_eV": 5.9, "onset_above_band_gap_eV": 0.49, "onset_of_direct_absorption_at_10_per_μm_eV": 6.54, "direct_absorption_at_589_nm_per_μm": 0, "efficiency_of_an_ideal_solar_cell_0.5_μm_thick_by_direct_absorption_percent": 0.0}, "structure": {"cell": {"a": 6.123, "b": 11.796, "c": 4.984}, "sites": [["Rb", "4d", 0, 0.3067, 0], ["W", "2a", 0, 0, 0.314], ["F", "4c", 0.2394, 0, 0.5575], ["F", "4d", 0, 0.1519, 0.5006], ["F", "8e", 0.1947, 0.0965, 1.1105]], "relaxed_in": "r²SCAN", "starting_structure": "a guess, made by putting other elements into another crystal's structure, and relaxing or resizing it with learned potentials"}, "ground_state": {"method": "r²SCAN", "program": "dft", "energy_above_hull_meV_per_atom": 0, "magnetic_order": "none"}, "notes_on_the_results": {"notes": ["Every transition is moved up by 1.52 eV, which makes the least direct gap 5.41 eV, as in HSE06. That is also its band gap.", "The transition across r²SCAN's least direct gap, at Γ, is forbidden or nearly so: its Kane energy 2|p|²/m is under 0.01 eV. No transition at that point up to 3.0 eV higher has a mean Kane energy of 1 eV.", "Direct absorption that is under 1 per μm, but can still matter in a thick piece, begins at the least direct gap of 5.41 eV.", "Some polarisation reaches 1 per μm at 5.60 eV, and each has done so by 6.03 eV. But they don't all reach it at once until 6.43 eV. By axis, it is first reached at 6.03 eV along a, 5.60 eV along b and 5.89 eV along c.", "Up to 12 eV, the mean ε₂, smoothed by 0.1 eV, has 7 peaks, of which the lowest in energy and the most prominent are 0.66 at 6.6 eV, 2.0 at 7.5 eV, 3.5 at 9.8 eV and 3.6 at 10.5 eV.", "The remaining notes are on the crystal's structure and ground state.", "The crystal's relaxation moved far from the starting structure."]}, "run_times": {"this_property": ["HSE06 single point with band energies (11 atoms, 32 k-points, bands at 3 k-points): 19 s on 16 vCPUs (Intel Xeon).", "r²SCAN single point with independent-particle optics (11 atoms, 96 k-points, 48-point k-mesh for the optics, 87 bands, k·p interpolation between the k-points): 62 s on 4 vCPUs (Intel Xeon).", "r²SCAN single point with independent-particle optics (11 atoms, 96 k-points, 1 k-point for the optics, 26 empty bands): 24 s on 4 vCPUs (Intel Xeon).", "Together these used 11 vCPU-minutes."]}}